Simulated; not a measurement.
{"material": "amorphous SiO₂/largely crystalline HfO₂ with an oxide layer of 75% Dy and 25% Na", "family": "dipole layers between amorphous silica and largely crystalline hafnia", "design": {"dopant": "Na", "codopant": "Dy", "share": 75}, "added_cations_1e14_per_cm2": {"Dy": 5.44, "Na": 1.81}, "method": "Learned potentials made this structure. NEP89 quenched the two films, and PET-MAD relaxed them, and then, with every mass set to 25 u, melted the middle of the stack at 5000 K, held it at 3200 K for 4.5 ps, cooled it to 1400 K in 9 ps and then to 100 K, and relaxed it. r²SCAN in our DFT code at 500 eV (PAW, Γ point, dipole correction) then relaxed it for up to 12 steps, towards 0.12 eV/Å. Atoms tagged 0 stayed where the potentials put them, and those tagged 2 moved as one body. The undoped stacks' and crystalline oxides' values were calculated beforehand in our DFT code, with the same PAW files. A threshold shift is the vacuum step of a blank, which is the same stack with a layer of HfO₂, less this stack's. The learned potential is poor for open 4f shells, so it melted Y in place of Dy, and only the DFT relaxation tells the two apart. There Dy is trivalent, with its 4f electrons held in the core, so their levels are left out of the gap.", "check_against_measurements": "This method missed its check: for six elements, differences between mean shifts were 0.32 V off, where 0.25 was allowed and predicting no change gives 0.44. That supports a large change's direction, and not its size. The other quantities are unchecked. Measured with Dy alone, in other stacks: about −0.25 V from a 1 nm cap, of which an unknown share reached the interface (Van Elshocht et al., Journal of Vacuum Science and Technology B 27, 209, 2009). No measured shift was compared for Na.", "limits": "There is no silicon channel, gate metal or fixed charge, and the layer was put at the interface by hand. The potentials have no explicit long-range electrostatics. PET-MAD's energies favour large dipoles more than r²SCAN's do, so it probably exaggerates differences between layers. The slab's free faces can set its gap. The melt's height is fixed by an assumed volume for each oxide, which the added thickness mostly repeats.", "note": "This is one small glass. Its step scatters from glass to glass by 0.6 to 1.2 V, depending on the layer, so only the mean of many is a prediction. A state's shares are as our DFT code divides it among the atoms, and another division would give other shares.", "caution": "Some of these results are doubtful; see the notes after them.", "zero_of_the_shifts": "The blank only adds HfO₂ to HfO₂, which should shift nothing, yet its vacuum step lies 0.26 ± 0.05 V from that of the stack with no layer, for an unknown cause. So the zero of these shifts is unsure by about that much, and those from the blank were mostly more negative than the measured ones.", "threshold_shift_of_all_cells_V": {"mean": -0.84, "standard_error": 0.089, "cells": 127, "mean_from_the_stack_with_no_layer": -0.579}, "r2SCAN": {"vacuum_step_hafnia_less_silica_eV": -1.099, "slab_gap_eV": 4.506, "highest_filled_state_shares": {"O": 0.95, "Si": 0.0, "Hf": 0.04, "Dy": 0.0, "Na": 0.0}, "lowest_empty_state_shares": {"O": 0.4, "Si": 0.0, "Hf": 0.6, "Dy": 0.0, "Na": 0.0}, "threshold_shift_V": 0.148, "largest_force_left_eV_per_angstrom": 0.103, "dopants": {"Dy": {"effective_coordination_number": 5.26, "oxygen_bond_angstrom": 2.256, "share_of_its_oxygens_on_Si": 0.57, "share_of_its_oxygens_on_Hf": 0.61}, "Na": {"effective_coordination_number": 5.24, "oxygen_bond_angstrom": 2.363, "share_of_its_oxygens_on_Si": 0.58, "share_of_its_oxygens_on_Hf": 0.42}}, "Si_O_Si_bridges": 41, "oxygens_on_one_Si": 15, "O_O_bonds": 0}, "structure_from_the_learned_potentials": {"cell_angstrom": [10.5, 10.5, 29.0], "elements": "O O O O Si O O Si O O O Si O O Si O O Si O O O O O O O O O O Si O Si O Si O O Si O Si O O O O Si O Si O O Si O O Si Si Si O O Si O O O O O Si Si O Si Si O Si Si Si O O O O O O O O O O Hf Hf Hf Hf Hf O Hf O O Hf Hf O O O O O O O O Hf O O O Hf Hf O Hf O O Hf Hf O Hf O O Hf O O O O O O Hf O O Hf Hf Hf O O Hf Hf Hf O Hf O O O O O O O O O Dy Dy O Dy Dy O Dy O Na O O Na O Dy O O O O", "tags": "010000101011000010001100101101100111011101101010101010001111111000110110212121212221211122121222221122121221111222212111122112112111222211111221111111111111111111", "positions_angstrom": [[1.927, 1.31, 7.79], [5.912, 7.088, 11.7], [3.949, 4.829, 6.019], [0.362, 1.265, 5.669], [1.901, 1.433, 6.157], [4.692, 8.739, 5.535], [7.497, 2.935, 17.251], [2.369, 4.428, 6.149], [3.687, 5.79, 10.903], [0.579, 6.617, 7.593], [2.38, 6.288, 13.09], [6.748, 2.916, 15.737], [9.398, 4.539, 7.37], [5.057, 4.369, 8.22], [8.849, 8.543, 6.215], [2.846, 0.21, 5.643], [1.225, 8.947, 12.339], [0.757, 1.27, 8.907], [10.086, 7.746, 5.493], [2.122, 8.178, 6.014], [7.727, 5.607, 17.923], [8.08, 5.852, 12.459], [7.41, 8.107, 5.582], [7.438, 3.297, 8.595], [6.792, 0.982, 11.705], [5.612, 6.641, 6.828], [4.747, 7.854, 9.548], [3.512, 8.232, 11.88], [5.364, 5.053, 6.789], [1.32, 4.542, 11.404], [3.078, 2.243, 12.79], [6.166, 9.104, 7.653], [8.04, 3.655, 7.118], [6.566, 4.908, 10.419], [9.979, 5.797, 9.426], [9.334, 7.352, 9.226], [9.86, 1.13, 8.102], [0.311, 9.545, 11.07], [0.635, 2.687, 9.712], [9.69, 2.898, 11.98], [2.357, 2.89, 5.595], [9.594, 10.192, 11.957], [7.201, 6.19, 11.178], [6.804, 4.389, 6.308], [0.621, 3.063, 11.309], [1.598, 4.3, 7.604], [5.33, 2.575, 10.104], [5.981, 8.136, 6.345], [6.688, 7.171, 14.92], [1.528, 5.65, 5.394], [5.409, 1.178, 10.927], [9.491, 1.085, 6.515], [6.088, 3.793, 9.358], [8.904, 10.156, 6.063], [3.611, 9.394, 7.841], [0.962, 7.053, 6.076], [2.894, 1.729, 14.329], [10.268, 8.348, 10.111], [7.935, 7.21, 10.096], [0.986, 0.098, 10.02], [6.113, 4.459, 15.862], [7.359, 8.66, 15.182], [4.429, 7.249, 11.015], [8.875, 8.168, 7.789], [4.966, 9.235, 8.732], [0.256, 5.11, 8.108], [7.871, 3.085, 14.543], [2.706, 5.118, 12.022], [3.306, 9.262, 6.241], [2.46, 7.962, 13.213], [5.195, 10.43, 9.847], [8.444, 2.309, 6.295], [2.564, 6.658, 23.544], [2.515, 0.305, 19.895], [2.56, 1.409, 23.547], [5.798, 1.678, 15.423], [6.062, 9.098, 23.602], [9.569, 5.509, 19.954], [4.309, 1.448, 21.592], [1.089, 8.16, 17.527], [9.562, 5.287, 22.072], [4.312, 2.702, 23.176], [0.813, 7.95, 23.174], [0.912, 6.706, 16.092], [7.811, 7.951, 23.174], [1.308, 3.181, 16.861], [0.742, 7.006, 19.46], [2.365, 2.861, 19.412], [7.811, 1.451, 21.592], [0.812, 2.7, 23.175], [0.729, 1.591, 19.505], [2.562, 9.099, 23.606], [0.919, 0.548, 17.773], [0.814, 4.172, 21.786], [0.808, 1.45, 21.59], [2.562, 3.85, 23.604], [9.561, 6.655, 23.544], [7.809, 6.701, 21.589], [4.53, 5.75, 17.851], [1.417, 1.418, 15.884], [6.06, 6.657, 23.544], [9.562, 3.846, 23.597], [2.519, 8.113, 19.657], [2.564, 0.037, 22.077], [7.924, 6.795, 19.535], [6.062, 1.408, 23.547], [6.062, 5.287, 22.073], [6.178, 2.796, 19.546], [9.493, 7.979, 19.294], [4.288, 6.981, 19.458], [4.265, 1.829, 19.46], [7.812, 9.424, 21.786], [6.062, 0.037, 22.076], [9.562, 9.095, 23.598], [6.062, 3.849, 23.601], [7.869, 1.506, 19.408], [4.31, 6.698, 21.587], [2.651, 5.787, 16.134], [4.178, 8.33, 17.716], [0.809, 5.607, 17.99], [6.018, 5.534, 19.948], [4.312, 4.172, 21.787], [4.312, 7.949, 23.174], [8.861, 8.47, 15.796], [2.712, 5.545, 19.778], [7.812, 2.702, 23.175], [5.941, 9.704, 18.191], [6.065, 4.339, 18.178], [4.312, 9.422, 21.788], [1.183, 7.918, 14.505], [2.66, 4.422, 17.944], [2.53, 9.608, 18.131], [9.564, 0.037, 22.075], [0.816, 9.423, 21.788], [2.562, 5.287, 22.074], [7.811, 4.173, 21.785], [6.005, 0.298, 19.969], [6.24, 8.035, 19.277], [7.658, 0.16, 17.979], [9.574, 0.357, 20.009], [4.314, 3.219, 17.884], [9.562, 1.405, 23.547], [0.811, 6.698, 21.59], [9.807, 5.531, 15.704], [10.054, 9.345, 14.06], [9.534, 4.345, 17.683], [10.373, 0.854, 14.787], [4.578, 6.995, 15.887], [4.445, 0.082, 14.907], [3.466, 3.827, 12.701], [8.468, 1.522, 12.999], [1.669, 2.031, 12.041], [7.322, 9.194, 11.59], [7.679, 9.619, 13.89], [3.649, 8.402, 14.349], [9.598, 9.561, 17.739], [4.307, 0.409, 18.032], [7.95, 5.384, 14.534], [2.671, 10.356, 16.125], [6.089, 9.278, 16.08], [4.231, 1.256, 12.125], [9.568, 2.699, 19.082]]}, "structure_after_r2SCAN": {"cell_angstrom": [10.5, 10.5, 29.0], "elements": "O O O O Si O O Si O O O Si O O Si O O Si O O O O O O O O O O Si O Si O Si O O Si O Si O O O O Si O Si O O Si O O Si Si Si O O Si O O O O O Si Si O Si Si O Si Si Si O O O O O O O O O O Hf Hf Hf Hf Hf O Hf O O Hf Hf O O O O O O O O Hf O O O Hf Hf O Hf O O Hf Hf O Hf O O Hf O O O O O O Hf O O Hf Hf Hf O O Hf Hf Hf O Hf O O O O O O O O O Dy Dy O Dy Dy O Dy O Na O O Na O Dy O O O O", "tags": "010000101011000010001100101101100111011101101010101010001111111000110110212121212221211122121222221122121221111222212111122112112111222211111221111111111111111111", "positions_angstrom": [[1.927, 1.31, 7.79], [5.935, 7.07, 11.616], [3.949, 4.829, 6.019], [0.362, 1.265, 5.669], [1.901, 1.433, 6.157], [4.692, 8.739, 5.535], [7.511, 2.714, 16.952], [2.369, 4.428, 6.149], [3.783, 5.708, 10.734], [0.579, 6.617, 7.593], [2.578, 6.227, 12.961], [6.826, 2.726, 15.412], [9.398, 4.539, 7.37], [5.057, 4.369, 8.22], [8.849, 8.543, 6.215], [2.846, 0.21, 5.643], [1.271, 8.924, 12.169], [0.757, 1.27, 8.907], [10.086, 7.746, 5.493], [2.122, 8.178, 6.014], [7.704, 5.449, 17.417], [8.18, 5.867, 12.334], [7.41, 8.107, 5.582], [7.438, 3.297, 8.595], [6.886, 0.99, 11.547], [5.612, 6.641, 6.828], [4.826, 7.795, 9.433], [3.489, 8.173, 11.637], [5.364, 5.053, 6.789], [1.415, 4.528, 11.322], [3.171, 2.221, 12.694], [6.166, 9.104, 7.653], [8.04, 3.655, 7.118], [6.582, 4.883, 10.406], [10.001, 5.761, 9.432], [9.371, 7.313, 9.17], [9.86, 1.13, 8.102], [0.368, 9.502, 10.92], [0.633, 2.697, 9.666], [9.808, 2.877, 11.973], [2.357, 2.89, 5.595], [9.615, 10.123, 11.746], [7.234, 6.19, 11.105], [6.804, 4.389, 6.308], [0.702, 3.061, 11.256], [1.598, 4.3, 7.604], [5.307, 2.56, 10.066], [5.981, 8.136, 6.345], [6.558, 6.962, 14.568], [1.528, 5.65, 5.394], [5.461, 1.166, 10.88], [9.491, 1.085, 6.515], [6.083, 3.781, 9.347], [8.904, 10.156, 6.063], [3.611, 9.394, 7.841], [0.962, 7.053, 6.076], [2.911, 1.739, 14.222], [10.366, 8.296, 9.974], [7.96, 7.202, 10.015], [1.069, 0.08, 9.944], [6.11, 4.218, 15.522], [7.288, 8.425, 14.778], [4.478, 7.184, 10.879], [8.875, 8.168, 7.789], [4.966, 9.235, 8.732], [0.256, 5.11, 8.108], [8.024, 3.004, 14.333], [2.834, 5.057, 11.884], [3.306, 9.262, 6.241], [2.48, 7.919, 12.99], [5.203, 10.399, 9.845], [8.444, 2.309, 6.295], [2.536, 6.496, 23.051], [2.532, 0.138, 19.394], [2.532, 1.246, 23.054], [5.97, 1.468, 14.98], [6.034, 8.936, 23.109], [9.522, 5.341, 19.454], [4.281, 1.286, 21.099], [1.044, 7.986, 17.111], [9.535, 5.125, 21.579], [4.284, 2.539, 22.684], [0.785, 7.788, 22.681], [0.927, 6.476, 15.712], [7.783, 7.789, 22.681], [1.164, 2.988, 16.597], [0.705, 6.884, 19.012], [2.371, 2.686, 19.003], [7.783, 1.289, 21.099], [0.784, 2.538, 22.682], [0.695, 1.461, 19.038], [2.535, 8.936, 23.113], [0.834, 0.357, 17.362], [0.786, 4.01, 21.293], [0.78, 1.287, 21.097], [2.534, 3.687, 23.111], [9.533, 6.493, 23.051], [7.781, 6.538, 21.096], [4.506, 5.584, 17.413], [1.291, 1.269, 15.537], [6.032, 6.495, 23.051], [9.534, 3.684, 23.104], [2.495, 7.95, 19.217], [2.536, -0.125, 21.584], [7.884, 6.634, 19.044], [6.034, 1.246, 23.054], [6.034, 5.125, 21.58], [6.119, 2.629, 19.126], [9.446, 7.826, 18.855], [4.258, 6.829, 18.994], [4.243, 1.629, 18.966], [7.784, 9.261, 21.293], [6.034, -0.125, 21.584], [9.535, 8.933, 23.105], [6.035, 3.687, 23.108], [7.841, 1.363, 18.916], [4.282, 6.536, 21.094], [2.631, 5.525, 15.73], [4.125, 8.165, 17.259], [0.823, 5.45, 17.601], [6.012, 5.378, 19.473], [4.284, 4.009, 21.294], [4.284, 7.787, 22.681], [8.765, 8.145, 15.43], [2.712, 5.372, 19.34], [7.784, 2.539, 22.682], [5.921, 9.537, 17.731], [6.031, 4.169, 17.754], [4.284, 9.259, 21.295], [1.182, 7.771, 14.205], [2.637, 4.241, 17.558], [2.474, 9.433, 17.668], [9.536, -0.126, 21.582], [0.788, 9.261, 21.295], [2.534, 5.124, 21.581], [7.784, 4.011, 21.292], [5.928, 0.132, 19.469], [6.206, 7.86, 18.796], [7.63, -0.015, 17.515], [9.544, 0.193, 19.518], [4.286, 3.044, 17.431], [9.534, 1.242, 23.054], [0.783, 6.536, 21.097], [9.883, 5.302, 15.342], [9.988, 9.131, 13.775], [9.548, 4.188, 17.336], [10.243, 0.671, 14.468], [4.507, 6.808, 15.464], [4.402, -0.014, 14.73], [3.605, 3.784, 12.573], [8.566, 1.425, 12.863], [1.793, 2.015, 11.893], [7.375, 9.24, 11.236], [7.688, 9.355, 13.508], [3.655, 8.388, 14.091], [9.546, 9.387, 17.307], [4.298, 0.261, 17.42], [7.968, 5.275, 14.36], [2.479, 10.168, 15.69], [6.072, 9.121, 15.664], [4.319, 1.192, 12.104], [9.535, 2.562, 18.734]]}, "notes_on_the_results": {"known_limit": "Where our DFT code holds a lanthanide's 4f shell in the core, it uses pslibrary's PAW files with an added f projector. That projector was set by agreement with VASP, so a repeat in VASP isn't wholly independent. "}, "run_times": ["melt and quench of 2 cells with the learned potential PET-MAD, 64 runs (162 atoms): 2,286 to 7,151 s each on 4 vCPUs (AMD EPYC, Intel Xeon).", "r²SCAN relaxation in our DFT code, 127 runs (162 atoms): 120 to 1,140 s each on 16 vCPUs (AMD EPYC, Intel Xeon).", "HSE06 single point in our DFT code, 4 runs (162 atoms): 818 to 1,476 s each on 16 vCPUs (Intel Xeon)."]}